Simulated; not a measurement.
{"material": "amorphous Si₇₆Zr₂₄ oxynitride with 76% N", "family": "silicate glasses and oxynitrides", "design": {"base": "Si", "second": "Zr", "second_percent": 24, "third": null, "third_percent": 0, "fourth": null, "fourth_percent": 0, "nitrogen": 76}, "nominal_atomic_percent": {"N": 44.97, "O": 14.2, "Si": 31.03, "Zr": 9.8}, "method": "One cell of this glass, which learned potentials quenched from the melt and DFT then relaxed. One cell's values scatter about the glass's. Springs kept the hot anions from pairing. So fast a quench leaves more disorder than a real glass has, and the composition may really crystallise or unmix. VASP then calculated the cells in r²SCAN+rVV10 at one k-point, without spin. A cell counts as relaxed if no force is over 0.15 eV/Å. A learned potential proposes how the ions follow a strain or a field, and directions in which it slides are pinned. That can leave one cell's modulus a fifth too high. The moduli are Voigt's averages, an upper bound. Neighbours are counted within 1.32 times the cation's usual distance to its three nearest anions, and their means are over the cations. The mean bond length averages each kind of bond's median. The formation energy is from the elements' crystals and molecules, whose runs had their own cutoff and k-meshes, with no correction. The electrons' responses are plain r²SCAN's. The spectrum is of independent electrons on a finer mesh, with the empty bands raised by HSE06's shift. Tauc's line is fitted where α is 30,000 to 200,000 per cm, and no gap is given where it ends well below the cells' lowest transitions. The index is at 633 nm, from ε∞ in a finite field, with that spectrum's dispersion.", "check_against_measurements": {"summary": "Against measurements on dense films and bulk glasses of oxides and oxynitrides, this method's mean error, and its root-mean-square error in a change, were: density 1% low and 5% (45 cases); Young's modulus 18% low and 21% (29 cases); index 1% high and 3% (34 cases); dielectric constant κ 3% low and 37% (76 cases); Tauc gap 13% low and 23% (31 cases, and 1 with no value). Over amorphous materials of all sorts, they were 1% high and 2% for 50 bond lengths, and 1% high and 13% for 53 coordination numbers. No formation energy or thermal conductivity was compared.", "properties": {"density": {"bar": "met", "least_change_taken_as_resolved": "12%"}, "Young's modulus": {"bar": "missed, with an error in a change of 21% (23% among films), against a bar of 11% and 64% for predicting no change", "least_change_taken_as_resolved": "26%"}, "refractive index": {"bar": "missed, with an error in a change of 4.1% among films, against a bar of 3.5% and 19% for predicting no change", "least_change_taken_as_resolved": "7%"}, "dielectric constant κ": {"bar": "missed, with an error in a change of 37% (45% among films), against a bar of 15% and 90% for predicting no change", "least_change_taken_as_resolved": "45%"}, "Tauc gap": {"bar": "missed, with an error in a change of 23%, against a bar of 9% and 39% for predicting no change", "least_change_taken_as_resolved": "26%"}, "mean bond length": {"bar": "missed, with an error in a change of 2.7% among films, against a bar of 2% and 22% for predicting no change", "least_change_taken_as_resolved": "4%"}, "mean coordination number": {"bar": "missed, with an error in a change of 13% (15% among films), against a bar of 10% and 69% for predicting no change", "least_change_taken_as_resolved": "17%"}}}, "atoms_in_the_cell": {"N": 44, "O": 14, "Si": 31, "Zr": 9}, "density_g_per_cm3": 3.769, "youngs_modulus_gpa": 206.149, "mean_coordination": 4.45, "mean_bond_length_angstrom": 1.873, "formation_energy_ev_per_atom": -1.617, "static_dielectric_constant": 12.668, "refractive_index": 2.182, "tauc_gap_ev": 3.541, "bulk_modulus_gpa": 147.449, "shear_modulus_gpa": 81.354, "electronic_dielectric_constant": 4.553, "hse06_gap_between_levels_at_gamma_ev": 2.653, "failures": [], "structure_from_the_learned_potential": {"cubic_cell_side_angstrom": 10.374, "positions_angstrom": {"N": [[0.643, 0.334, 1.147], [3.466, 0.352, 8.14], [8.028, 1.566, 3.446], [1.087, 1.331, 4.163], [8.784, 8.002, 8.252], [0.218, 3.526, 5.604], [1.318, 1.807, 9.662], [5.971, 4.555, 6.751], [9.613, 8.483, 0.248], [8.692, 0.896, 0.097], [5.333, 0.406, 3.258], [9.552, 0.477, 5.637], [2.787, 2.325, 1.641], [3.806, 7.021, 7.259], [5.773, 3.129, 4.222], [0.337, 3.925, 8.368], [7.548, 10.357, 8.082], [7.16, 4.721, 0.299], [6.55, 7.341, 6.378], [2.342, 4.581, 3.647], [4.718, 6.096, 4.435], [1.37, 1.503, 7.0], [7.263, 5.556, 4.366], [6.478, 2.398, 1.389], [7.246, 2.596, 8.962], [1.502, 5.156, 0.291], [3.277, 10.214, 0.371], [3.919, 1.14, 5.447], [2.173, 7.185, 4.898], [6.791, 10.341, 5.491], [5.088, 4.738, 2.183], [6.685, 8.181, 3.601], [3.744, 6.485, 10.226], [0.507, 9.856, 8.728], [7.675, 2.345, 6.22], [6.871, 7.319, 0.408], [2.542, 9.774, 3.117], [4.696, 8.38, 1.665], [8.571, 5.199, 6.944], [9.718, 7.996, 5.288], [4.512, 8.777, 5.274], [5.244, 8.617, 9.149], [1.875, 9.213, 6.378], [1.814, 7.993, 1.236]], "O": [[5.822, 6.132, 8.653], [5.725, 0.71, 9.871], [1.21, 7.282, 9.05], [10.045, 8.78, 2.879], [4.607, 3.891, 10.142], [8.919, 6.205, 1.927], [10.329, 3.543, 2.878], [9.739, 3.31, 0.507], [3.103, 3.139, 7.777], [0.777, 5.912, 6.706], [7.066, 9.841, 1.423], [5.427, 2.061, 7.172], [10.361, 5.791, 4.226], [9.214, 5.652, 9.772]], "Si": [[7.189, 5.646, 6.082], [5.385, 7.497, 7.768], [8.033, 6.111, 0.593], [10.143, 4.623, 6.898], [8.041, 1.075, 5.079], [5.854, 3.949, 0.905], [2.04, 6.791, 0.013], [3.079, 5.931, 4.268], [4.433, 10.167, 9.462], [10.235, 8.236, 9.048], [5.777, 4.851, 3.733], [3.119, 9.054, 1.692], [5.177, 7.498, 0.229], [10.316, 0.646, 9.894], [5.169, 10.368, 5.007], [5.989, 9.279, 2.451], [0.343, 8.94, 1.404], [3.796, 1.635, 7.057], [3.117, 8.118, 6.084], [0.369, 1.785, 5.624], [1.494, 2.68, 8.235], [6.165, 3.085, 5.924], [0.641, 4.274, 4.082], [7.08, 1.594, 10.342], [0.531, 6.83, 5.408], [6.391, 1.85, 3.025], [5.659, 7.572, 4.831], [7.123, 1.515, 7.654], [2.171, 1.131, 0.614], [1.774, 10.301, 7.653], [0.031, 4.498, 10.035]], "Zr": [[9.572, 1.95, 2.025], [8.548, 7.17, 3.572], [7.424, 4.56, 8.638], [4.032, 5.19, 8.488], [3.031, 1.321, 3.516], [3.068, 4.297, 1.479], [7.697, 9.149, 9.878], [8.288, 9.063, 6.627], [0.797, 9.592, 4.474]]}}, "structure_relaxed_by_dft": {"cubic_cell_side_angstrom": 10.371, "positions_angstrom": {"N": [[0.665, 0.328, 1.129], [3.467, 0.355, 8.138], [8.034, 1.549, 3.437], [1.03, 1.365, 4.105], [8.779, 7.99, 8.251], [0.218, 3.542, 5.604], [1.349, 1.805, 9.642], [5.962, 4.542, 6.748], [9.619, 8.462, 0.245], [8.695, 0.884, 0.12], [5.33, 0.403, 3.255], [9.555, 0.462, 5.628], [2.791, 2.325, 1.641], [3.801, 7.003, 7.25], [5.788, 3.129, 4.215], [0.339, 3.919, 8.364], [7.56, 10.355, 8.088], [7.159, 4.707, 0.313], [6.536, 7.325, 6.388], [2.325, 4.593, 3.639], [4.705, 6.107, 4.41], [1.368, 1.509, 6.978], [7.244, 5.575, 4.364], [6.439, 2.389, 1.385], [7.256, 2.6, 8.976], [1.499, 5.15, 0.273], [3.293, 10.204, 0.37], [3.922, 1.157, 5.441], [2.165, 7.205, 4.887], [6.79, 10.325, 5.477], [5.067, 4.729, 2.183], [6.68, 8.171, 3.597], [3.742, 6.461, 10.251], [0.489, 9.875, 8.72], [7.683, 2.33, 6.223], [6.872, 7.309, 0.416], [2.533, 9.786, 3.115], [4.695, 8.37, 1.673], [8.562, 5.201, 6.954], [9.71, 8.005, 5.289], [4.513, 8.775, 5.289], [5.246, 8.605, 9.145], [1.867, 9.213, 6.378], [1.816, 7.986, 1.253]], "O": [[5.804, 6.12, 8.663], [5.743, 0.702, 9.85], [1.227, 7.305, 9.052], [10.039, 8.809, 2.875], [4.59, 3.882, 10.127], [8.94, 6.204, 1.933], [10.275, 3.596, 2.884], [9.771, 3.266, 0.513], [3.116, 3.148, 7.756], [0.785, 5.919, 6.71], [7.053, 9.841, 1.416], [5.446, 2.038, 7.173], [10.35, 5.811, 4.235], [9.202, 5.624, 9.778]], "Si": [[7.184, 5.64, 6.08], [5.373, 7.486, 7.77], [8.03, 6.102, 0.611], [10.136, 4.635, 6.903], [8.039, 1.064, 5.076], [5.833, 3.939, 0.905], [2.043, 6.791, 0.017], [3.064, 5.948, 4.252], [4.445, 10.158, 9.457], [10.238, 8.245, 9.039], [5.768, 4.854, 3.724], [3.125, 9.05, 1.696], [5.173, 7.479, 0.242], [10.309, 0.672, 9.894], [5.169, 10.362, 5.003], [5.985, 9.271, 2.453], [0.351, 8.937, 1.396], [3.812, 1.633, 7.055], [3.116, 8.117, 6.093], [0.35, 1.798, 5.607], [1.498, 2.679, 8.218], [6.181, 3.08, 5.913], [0.631, 4.296, 4.084], [7.095, 1.589, 10.355], [0.532, 6.846, 5.419], [6.392, 1.845, 3.019], [5.661, 7.566, 4.832], [7.129, 1.521, 7.669], [2.191, 1.129, 0.599], [1.765, 10.307, 7.651], [0.029, 4.475, 10.035]], "Zr": [[9.638, 1.933, 2.08], [8.552, 7.181, 3.568], [7.407, 4.575, 8.657], [4.02, 5.167, 8.472], [3.019, 1.328, 3.517], [3.053, 4.305, 1.472], [7.703, 9.15, 9.889], [8.287, 9.057, 6.63], [0.789, 9.596, 4.468]]}}, "run_times": ["melt and quench on the learned potential PET-MAD-S 1.6 (with VASP's single points, to correct its pressure), 6 runs (98 atoms): 4,776 to 6,876 s each on 4 vCPUs (AMD EPYC, Intel Xeon).", "r²SCAN+rVV10 relaxation in VASP, 6 runs (98 atoms): 197 to 542 s each on 16 vCPUs (AMD EPYC, Intel Xeon).", "r²SCAN response to a field in VASP, 4 runs (98 atoms): 767 to 1,526 s each on 16 vCPUs (AMD EPYC, Intel Xeon).", "r²SCAN+rVV10 force constants in VASP, 4 runs (98 atoms): 515 to 643 s each on 16 vCPUs (AMD EPYC).", "r²SCAN+rVV10 elastic constants in VASP, 6 runs (98 atoms): 621 to 1,432 s each on 16 vCPUs (AMD EPYC, Intel Xeon).", "HSE06 levels in VASP, 4 runs (98 atoms): 146 to 770 s each on 16 vCPUs (AMD EPYC, Intel Xeon).", "r²SCAN optical spectrum in VASP, 4 runs (98 atoms): 420 to 660 s each on 16 vCPUs (AMD EPYC, Intel Xeon)."]}